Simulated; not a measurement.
{"formula": "Cu2ZnSiS4", "space_group": "Pc", "property": "point defect", "of": {"defect": "Al on Si's site"}, "method": {"name": "HSE06 supercell at one k-point, with the atoms held where r²SCAN left them after a search in PBEsol, and corrected for its size", "program": "VASP 6.6.1, with our DFT code for the band gap and the permittivities, and pydefect 0.10.1 for the correction", "known_error": "Only two deep acceptors' levels were checked, which were 0.06 and 0.13 eV deeper than measured."}, "notes": ["Charges from +1 to −1 were calculated, in a supercell of 64 atoms whose images lie 11.5 Å apart. There, at one mean-value k-point, away from Γ, VASP relaxed six defect structures with PBEsol, and then, with r²SCAN, the best at each charge that the defect held. A relaxation stops, often at its first step in the second functional, once it is predicted to gain under 4 meV more in the first or 8 meV in the second, and that gain is counted. One that runs out of steps may have up to 50 meV left. The size correction (after Kumagai and Oba) uses a static permittivity of 8.5 to 9.0 by axis.", "Only the nearest neighbours are listed, so longer bonds may be left out.", "The remaining notes are on the crystal's structure and ground state.", "r²SCAN puts Cu's and Ag's filled d levels too high, so such a compound's gap is typically 0.6 to 1.1 eV too narrow, and can close."], "caution": "Some of these results are doubtful; see the notes after them.", "values": {"host_band_gap_eV": 3.05, "stable_charges": [0, -1], "transition_levels": [{"charges": "0/-1", "above_valence_band_eV": null, "below_conduction_band_eV": null}]}, "structure": {"cell": {"a": 6.112, "b": 6.368, "c": 9.575, "beta": 129.64}, "sites": [["Cu", "2a", 0, 0.1542, 0], ["Cu", "2a", 0.2458, 0.329, 0.7508], ["Zn", "2a", 0.747, 0.3254, 0.2467], ["Si", "2a", 0.5033, 0.1732, 0.499], ["S", "2a", 0.1566, 0.175, 0.5034], ["S", "2a", 0.3762, 0.3297, 0.2586], ["S", "2a", 0.6209, 0.1424, 0.9947], ["S", "2a", 0.8625, 0.3263, 0.7397]], "relaxed_in": "r²SCAN", "starting_structure": "a calculated one from the Materials Project"}, "ground_state": {"method": "r²SCAN", "program": "our DFT code", "energy_above_hull_meV_per_atom": 0, "magnetic_order": "none"}, "notes_on_the_results": {"notes": ["VASP then ran HSE06 on two of the defect's structures and on the perfect cell, with the atoms held. Those are the states that were stable in r²SCAN or might become so, and the hybrid hasn't tested any other charge. The valence-band top is the perfect cell's highest level, moved by r²SCAN's step from its k-point to the true top, and the gap of 3.1 eV is HSE06's by our DFT code.", "A carrier is widely spread in the hybrid. In so small a cell its exchange with itself and the size correction then make its level too deep, so that isn't settled. In our tests such acceptors came out 0.15 to 0.35 eV deeper than measured.", "As the Fermi level rises through the gap, the defect's charge goes from 0 to −1. (0/−1) isn't settled, and came out 0.28 eV above the valence-band top and 2.77 eV below the conduction-band bottom. No positive state was found to be stable in the gap.", "Counting from the valence-band top, the study from r²SCAN's energies, in the same gap, has (0/−1) shallow, about 0.17 eV from the valence-band top by a hydrogen-like model.", "At a charge of −1, it has 4 S at 2.23 Å, where Si had 4 S at 2.15 Å. At a charge of 0, with one unpaired electron, it has 4 S at 2.24 Å, where Si had 4 S at 2.15 Å.", "At a charge of 0 a carrier has a wide orbital, which in so small a cell gains up to 0.11 eV too much by exchange with itself, so it may be bound that much less.", "HSE06 often makes so wide a gap too narrow, by a few tenths of an eV or, in the widest, by over 2 eV, so levels may lie further from one edge or both than is given, and one just inside the true gap may be missed."]}, "run_times": {"this_property": ["Our DFT code, r²SCAN single point (16 atoms, 36 k-points): 18 s on 4 vCPUs (Intel Xeon Platinum 8488C).", "Our DFT code, HSE06 single point with band energies (16 atoms, 36 k-points, bands at 3 k-points): 1.7 min on 16 vCPUs (AMD EPYC).", "Our DFT code, r²SCAN single point with band energies (16 atoms, 64 k-points, bands at 4 k-points): 24 s on 4 vCPUs (AMD EPYC).", "Our DFT code, r²SCAN DFPT Γ-point phonons, permittivity and Born charges with their ground state (16 atoms, 54 k-points, further k-points of its own for the field's response): 7.7 min on 4 vCPUs (Intel Xeon Platinum 8259CL).", "pydefect, finite-size charge corrections, 6 runs: 2 to 4 s each on 4 vCPUs, summing to 14 s.", "Its runs, timed or not, include those on the perfect crystal, and the semilocal search for the defect's structures."]}}